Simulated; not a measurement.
{"what": "the Si 2p and Ge 2p XPS lines at a defect", "defect": "interstitial H", "place": "1.4 Å into the Si₀.₅Ge₀.₅ from interface 1, the (001) interface of Si₀.₅Ge₀.₅ under Si", "stack": "Si₀.₅Ge₀.₅ on Si(001)", "series": ["XPS lines: interstitial H in a stack of Si₀.₅Ge₀.₅ on Si(001), by its depth at interface 1, the (001) interface of Si₀.₅Ge₀.₅ under Si"], "model": "The clean cell has 240 atoms and is 12.2 × 12.2 Å in the plane. It repeats 17 Å of Si₀.₅Ge₀.₅ and 16 Å of Si, with no vacuum. The cell is a coherent (001) superlattice of 17 Å of Si₀.₅Ge₀.₅ and 16 Å of Si, with Si's r²SCAN lattice constant in the plane (a = 5.444 Å). The Si₀.₅Ge₀.₅ is compressed by 1.9%. The alloy is quasi-random, with nearly its mean composition in each plane, and its band edges are those of a small cell that was chosen to match larger random ones'. It was built from the ideal lattices, and r²SCAN relaxed its atoms and, with the alloy ordered, its period.", "method": "XPS binding energies by ΔSCF in VASP 6.6.1, with plane waves to 420 eV and PAW potentials, in the screened hybrid HSE06, the meta-GGA r²SCAN and the GGA PBEsol, each self-consistent. A binding energy is the total energy with one core electron taken from one atom, less the ground state's, with the atoms held. The valence electrons relax about the hole. The hole is spherical and has no spin, and the other core electrons are frozen, so there are no multiplets, spin–orbit splittings, satellites or widths. The structures were relaxed beforehand in our DFT code's HSE06. The runs have the one k-point (¼, ¼, ¼). The electron leaves the cell, and the hole's periodic images are removed by this study's own solution of Komsa and Pasquarello's model, with the layers' calculated optical permittivities. That leaves a lone hole at its nearest interface, with the thick layer on each side going on for ever, and with any layer of under 8.5 Å between them as it is. No layer has free carriers. The defect has the lowest form that a search found near its site, from starts that were built by rule or proposed by learned potentials. It's named as it was built, and its bonds show what it became. Only a few of the added and near atoms have a hole. Most near ones were picked for a bond to an added atom or for the largest change of their potential in our DFT code, so they aren't typical. Each charge has the spin that a search for lower electronic states found in our DFT code, and keeps it with the hole. Of the charges that stayed at the defect, those given are up to three that HSE06 has lowest as the Fermi level crosses the gap of Si₀.₅Ge₀.₅, with the one at its top, and the neutral one of a bare O vacancy. None under −4 was tried, and those over +4 only for some impurities and added protons. The defect's own images are removed by that model too, with static permittivities, and its cell is lined up with the clean stack at the far atoms. The PAW files are Ge_d_GW, H and Si_GW. VASP's warning from BRMIX comes once, as a charged cell's run starts from neutral atoms' densities, and is harmless there. Where mixing didn't settle, a run went on by direct minimisation, and any error from FEXCP is that first try's.", "known_errors": "Against measurements, this study's HSE06 values (r²SCAN's at metals) were off on average by 0.32 eV (28.4%) in 55 shifts of atoms at interfaces or defects (with the right sign in 50 of the 51 of 0.3 eV or more), 0.33 eV (12.1%) in 16 shifts between layers (with the right sign in 16 of the 16 of 0.3 eV or more) and 0.42 eV (42% of a typical shift of 1 eV) in 38 lines counted from another element's or from a metal's Fermi level. Our marks are 25% with nine right signs in ten for each of the first two groups, and 0.5 eV for the third. By those, the first misses. Without GeO₂'s values, whose miss led us to change Ge's PAW file, the first group was 0.29 eV (26.6%) off, and the first misses. 49 more measured values have no calculated one. A measured peak's assignment to a bonding is itself often inferred, and some were measured on another shell, as Ga's and Ge's 3d. Of the shifts in the first two groups, Si's 36 were 0.20 eV (10.8%) off; Ge's 5 were 0.70 eV (39%) off, too small. As a test of the frozen core, HSE06's shifts between gas molecules were set against all-electron ΔSCF in PySCF: Si 2p was, on average over 5 shifts, 0.26 eV (12%) too large; Ge 2p was, on average over 4 shifts, 0.04 eV (1%) too large. In r²SCAN, a cell of twice the area moved six shifts in three clean stacks by up to 0.04 eV (4% of a shift of 1 eV), and a 4 × 4 mesh of k-points by up to 0.01. A shift between two layers includes this model's interface dipole. Its error can only be judged from the band offsets, which have the functional's own error too. In our DFT code's HSE06 its barrier for holes from Si₀.₅Ge₀.₅ into Si, as a mean over its interfaces, is 0.15 eV (42%) over one laboratory's measurement. Over this study's defects the size checks average 0.02, 0.03 and 0.07 eV at charges 0, ±1 and ±2 (about 9, 3 and 6% of the initial-state changes), though far-reaching forms have none. At ±3 and ±4, where few have one, the correction for the defect's images averages 0.4 eV (25%). No higher charge has one, so those are the least sure. ", "notes": ["No value is given where the hole pulls an empty level under the filled ones, and draws electrons into it, which sudden photoemission need not do. That is so in r²SCAN and PBEsol for Si121 in charge +1 and Ge111 in charge +1."], "conventions": "A shift is positive where the binding energy is higher, and counts from a layer's mean line in the clean stack: Si 2p and Ge 2p from that of the Si₀.₅Ge₀.₅. A mean line is that of the layer's regular inner atoms, with their mean initial state and the mean screening of up to three of them. A shift's initial-state part is that of the core's Kohn–Sham level in the ground state, and its final-state part is the rest, which comes from how the hole is screened. Each binding energy is calculated as a difference from the same line in a gas, and put on an absolute scale by the measured Si 2p at 107.3 eV in SiH₄ (as given in Ozaki, arXiv:1607.05544, 2016). A shift uses no measured value. The valence edge of Si₀.₅Ge₀.₅ is its bulk's, at the layer's middle in the clean stack, in each functional's own bands, and a crystal's includes spin–orbit coupling. Its distance from this cell's last filled level is our DFT code's, with r²SCAN's for PBEsol. A measurement from the Fermi level is higher by that level's height over the edge. An IAO charge is an atom's charge in our DFT code's intrinsic atomic orbitals, in HSE06, without the hole. Atoms keep their numbers in the clean stack. A depth counts from the plane that divides two layers, which an interface's own atoms can lie on either side of. Interface 1 is the (001) interface of Si₀.₅Ge₀.₅ under Si. Interface 2 is the (001) interface of Si under Si₀.₅Ge₀.₅. Added atoms follow the last. A change is an atom's binding energy with the defect, less its own in the clean stack. Places in Å count from the defect's centre, with z across the layers. A size check is what a cell of twice the area, relaxed again, would add to a line's initial-state part, going by the potential at that atom in our DFT code's HSE06. The values don't include it.", "mean_lines_of_the_clean_stack": [{"line": "Si 2p", "layer": "Si₀.₅Ge₀.₅", "inner_atoms": 40, "of_which_a_hole_counts_in_the_mean": 1, "shift_eV": "the zero", "Si 2p binding energy from the valence edge of Si₀.₅Ge₀.₅, eV": {"HSE06": 99.62, "r²SCAN": 99.75, "PBEsol": 100.04}, "standard_deviation_of_their_initial_state_shifts_in_PBEsol_eV": 0.05, "slope_of_the_layer's_initial_state_shifts_along_z_in_PBEsol_eV_per_nm": 0.0, "part of the line that is screening by the other layers, in the continuum model, eV": 0.0}, {"line": "Ge 2p", "layer": "Si₀.₅Ge₀.₅", "inner_atoms": 40, "of_which_a_hole_counts_in_the_mean": 1, "shift_eV": "the zero", "Ge 2p binding energy from the valence edge of Si₀.₅Ge₀.₅, less that of gaseous GeH₄ from the vacuum, eV": {"HSE06": -7.73, "r²SCAN": -7.6, "PBEsol": -7.36}, "standard_deviation_of_their_initial_state_shifts_in_PBEsol_eV": 0.02, "slope_of_the_layer's_initial_state_shifts_along_z_in_PBEsol_eV_per_nm": 0.0, "part of the line that is screening by the other layers, in the continuum model, eV": 0.0}, {"line": "Si 2p", "layer": "Si", "inner_atoms": 80, "of_which_a_hole_counts_in_the_mean": 1, "shift_eV": {"HSE06": 0.0, "r²SCAN": 0.0, "PBEsol": 0.0}, "Si 2p binding energy from the valence edge of Si₀.₅Ge₀.₅, eV": {"HSE06": 99.62, "r²SCAN": 99.74, "PBEsol": 100.04}, "standard_deviation_of_their_initial_state_shifts_in_PBEsol_eV": 0.01, "slope_of_the_layer's_initial_state_shifts_along_z_in_PBEsol_eV_per_nm": 0.0, "part of the line that is screening by the other layers, in the continuum model, eV": 0.0}], "the_same_atoms_in_the_clean_stack": [{"atom": "Si121", "place": "0.7 Å into the Si from interface 1", "bonds_angstrom": {"Si117": 2.348, "Si136": 2.354, "Si132": 2.355, "Ge111": 2.389}, "iao_charge": 0.02, "Si 2p shift, eV": {"HSE06": 0.0, "r²SCAN": 0.0, "PBEsol": 0.0}, "parts_of_PBEsol's_shift_eV": {"initial_state": -0.03, "final_state": 0.03}}, {"atom": "Si102", "place": "2.1 Å into the Si₀.₅Ge₀.₅ from interface 1", "bonds_angstrom": {"Si117": 2.346, "Si112": 2.347, "Si92": 2.36, "Ge97": 2.389}, "iao_charge": 0.02, "Si 2p shift, eV": {"HSE06": 0.0, "r²SCAN": 0.0, "PBEsol": 0.0}, "parts_of_PBEsol's_shift_eV": {"initial_state": -0.03, "final_state": 0.03}}, {"atom": "Ge111", "place": "0.7 Å into the Si₀.₅Ge₀.₅ from interface 1", "bonds_angstrom": {"Si109": 2.379, "Si129": 2.389, "Si121": 2.389, "Ge101": 2.428}, "iao_charge": -0.07, "Ge 2p shift, eV": {"HSE06": -0.01, "r²SCAN": -0.01, "PBEsol": -0.01}, "parts_of_PBEsol's_shift_eV": {"initial_state": -0.03, "final_state": 0.02}}], "with_the_defect": [{"charge": "+1", "net_spin_moment_mu_B": 0, "Fermi levels at which our DFT code's HSE06 has it lowest of the charges that stayed at the defect, in eV over the valence edge of Si₀.₅Ge₀.₅ where that layer comes nearest, in a gap of 0.73 eV": [0.0, 0.2], "place": "at interface 1", "new_bonds_angstrom": {"Ge111–H241": 1.67, "Si121–H241": 1.56}, "broken_bonds_angstrom": {"Ge111–Si121": 3.21}, "atoms_with_a_hole": [{"atom": "Si121", "which": "bonded to the added H", "place": "0.9 Å into the Si from interface 1", "bonds_angstrom": {"H241": 1.555, "Si117": 2.335, "Si132": 2.338, "Si136": 2.338}, "iao_charge": 0.2, "Si 2p shift, eV": {"HSE06": 0.83}, "change_eV": {"HSE06": 0.83}, "size_check_eV": 0.0}, {"atom": "Si102", "which": "4.0 Å from the defect's centre", "place": "2.1 Å into the Si₀.₅Ge₀.₅ from interface 1", "bonds_angstrom": {"Si112": 2.345, "Si117": 2.348, "Si92": 2.364, "Ge97": 2.391}, "iao_charge": 0.02, "Si 2p shift, eV": {"HSE06": 0.29, "r²SCAN": 0.26, "PBEsol": 0.23}, "parts_of_PBEsol's_shift_eV": {"initial_state": 0.22, "final_state": 0.01}, "change_eV": {"HSE06": 0.28, "r²SCAN": 0.27, "PBEsol": 0.23}, "parts_of_PBEsol's_change_eV": {"initial_state": 0.25, "final_state": -0.02}, "size_check_eV": 0.0}, {"atom": "Ge111", "which": "bonded to the added H", "place": "0.9 Å into the Si₀.₅Ge₀.₅ from interface 1", "bonds_angstrom": {"H241": 1.673, "Si109": 2.359, "Si129": 2.369, "Ge101": 2.412}, "iao_charge": 0.17, "Ge 2p shift, eV": {"HSE06": 0.98}, "change_eV": {"HSE06": 0.99}, "size_check_eV": 0.0}], "near_atoms_angstrom": {"H241": [0.0, 0.0, 0.0], "Si121": [1.13, 0.51, 0.94], "Ge111": [-1.37, -0.29, -0.92], "Si136": [1.5, -1.46, 2.16], "Si117": [2.72, 1.06, -0.68], "Ge101": [-0.4, -2.11, -2.18], "Si129": [-2.93, -0.83, 0.78], "Si132": [0.23, 2.29, 2.15], "Si109": [-1.63, 1.71, -2.15], "Si126": [2.07, -3.24, 0.74], "Ge116": [0.22, -3.87, -0.62], "Ge106": [3.26, -0.81, -2.07], "Si102": [1.99, 2.83, -2.05], "Si141": [-0.39, -2.02, 3.46], "Si96": [1.43, -1.37, -3.5], "Si131": [-2.22, -2.64, 2.1], "Si92": [0.23, 2.21, -3.49]}, "PBEsol's initial-state changes of the near atoms' lines, with no hole, eV": {"Si121 2p": 0.67, "Ge111 2p": 0.83, "Si136 2p": 0.28, "Si117 2p": 0.29, "Ge101 2p": 0.33, "Si129 2p": 0.34, "Si132 2p": 0.3, "Si109 2p": 0.33, "Si126 2p": 0.24, "Ge116 2p": 0.25, "Ge106 2p": 0.24, "Si102 2p": 0.25, "Si141 2p": 0.25, "Si96 2p": 0.26, "Si131 2p": 0.26, "Si92 2p": 0.26}}, {"charge": "−1", "net_spin_moment_mu_B": 0, "Fermi levels at which our DFT code's HSE06 has it lowest of the charges that stayed at the defect, in eV over the valence edge of Si₀.₅Ge₀.₅ where that layer comes nearest, in a gap of 0.73 eV": [0.21, 0.73], "place": "0.9 Å into the Si₀.₅Ge₀.₅ from interface 1", "new_bonds_angstrom": {"Si102–H241": 1.65}, "atoms_with_a_hole": [{"atom": "Si121", "which": "2.5 Å from the defect's centre", "place": "0.7 Å into the Si from interface 1", "bonds_angstrom": {"Si117": 2.341, "Si136": 2.351, "Si132": 2.356, "Ge111": 2.39}, "iao_charge": 0.04, "Si 2p shift, eV": {"HSE06": -0.32, "r²SCAN": -0.32, "PBEsol": -0.27}, "parts_of_PBEsol's_shift_eV": {"initial_state": -0.3, "final_state": 0.03}, "change_eV": {"HSE06": -0.32, "r²SCAN": -0.32, "PBEsol": -0.27}, "parts_of_PBEsol's_change_eV": {"initial_state": -0.27, "final_state": 0.0}, "size_check_eV": -0.01}, {"atom": "Si102", "which": "bonded to the added H", "place": "1.8 Å into the Si₀.₅Ge₀.₅ from interface 1", "bonds_angstrom": {"H241": 1.646, "Si117": 2.325, "Si112": 2.325, "Si92": 2.347, "Ge97": 2.581}, "iao_charge": 0.1, "Si 2p shift, eV": {"HSE06": -0.44, "r²SCAN": -0.44, "PBEsol": -0.4}, "parts_of_PBEsol's_shift_eV": {"initial_state": -0.47, "final_state": 0.07}, "change_eV": {"HSE06": -0.44, "r²SCAN": -0.44, "PBEsol": -0.4}, "parts_of_PBEsol's_change_eV": {"initial_state": -0.44, "final_state": 0.04}, "size_check_eV": -0.01}, {"atom": "Ge111", "which": "2.8 Å from the defect's centre", "place": "0.7 Å into the Si₀.₅Ge₀.₅ from interface 1", "bonds_angstrom": {"Si109": 2.377, "Si129": 2.389, "Si121": 2.39, "Ge101": 2.423}, "iao_charge": -0.06, "Ge 2p shift, eV": {"HSE06": -0.29, "r²SCAN": -0.27, "PBEsol": -0.23}, "parts_of_PBEsol's_shift_eV": {"initial_state": -0.24, "final_state": 0.01}, "change_eV": {"HSE06": -0.28, "r²SCAN": -0.26, "PBEsol": -0.22}, "parts_of_PBEsol's_change_eV": {"initial_state": -0.22, "final_state": 0.0}, "size_check_eV": 0.0}], "near_atoms_angstrom": {"H241": [0.0, 0.0, 0.0], "Si102": [1.3, 0.43, -0.92], "Si109": [-1.93, -0.63, -1.17], "Si121": [0.49, -1.87, 1.63], "Si130": [-0.74, 1.8, 1.64], "Si112": [1.07, 2.4, 0.3], "Si92": [-0.2, -0.08, -2.65], "Si117": [2.31, -1.29, 0.28], "Ge111": [-1.37, -2.44, 0.25], "Ge120": [-2.58, 1.17, 0.25], "Si132": [-0.14, -0.04, 2.98], "Ge97": [3.29, 1.11, -2.41], "Ge110": [0.48, 4.18, -1.15], "Ge106": [2.9, -3.09, -1.17], "Si90": [-0.78, 1.73, -4.0], "Si81": [0.46, -1.88, -4.01], "Si122": [2.88, 3.0, 1.64]}, "PBEsol's initial-state changes of the near atoms' lines, with no hole, eV": {"Si102 2p": -0.44, "Si109 2p": -0.26, "Si121 2p": -0.27, "Si130 2p": -0.27, "Si112 2p": -0.37, "Si92 2p": -0.41, "Si117 2p": -0.36, "Ge111 2p": -0.22, "Ge120 2p": -0.22, "Si132 2p": -0.19, "Ge97 2p": -0.55, "Ge110 2p": -0.17, "Ge106 2p": -0.18, "Si90 2p": -0.22, "Si81 2p": -0.22, "Si122 2p": -0.21}}], "agreement_of_the_functionals_on_the_changes": {"margin": 0.1, "all methods": {"on_each_atom's_sign": {"agree": 4, "disagree": 0}, "on_each_pair's_order": {"agree": 5, "disagree": 0, "too_close_to_tell": 1}}, "r²SCAN against HSE06": {"on_each_atom's_sign": {"agree": 4, "disagree": 0}, "on_each_pair's_order": {"agree": 5, "disagree": 0, "too_close_to_tell": 1}, "mean_difference": 0.0025, "mean_absolute_difference_as_percent_of_the_mean_size": 2.3, "mean_absolute_difference_in_changes_between_atoms_as_percent_of_their_mean_size": 4.1}, "PBEsol against HSE06": {"on_each_atom's_sign": {"agree": 4, "disagree": 0}, "on_each_pair's_order": {"agree": 5, "disagree": 0, "too_close_to_tell": 1}, "mean_difference": 0.025, "mean_absolute_difference_as_percent_of_the_mean_size": 15.2, "mean_absolute_difference_in_changes_between_atoms_as_percent_of_their_mean_size": 15.5}}, "median minutes for one hole on 32 CPUs, with each functional starting from the last one's orbitals": {"PBEsol": 5.8, "r²SCAN": 8.7, "HSE06": 48.4}, "run_times": ["single points of the ground state in VASP, in PBEsol, then r²SCAN, then HSE06, 3 runs (240 to 241 atoms): 4,263 to 5,460 s each on 32 vCPUs (AMD EPYC, Intel Xeon).", "single points with a core hole in VASP, in PBEsol, then r²SCAN, then HSE06, 12 runs (240 to 241 atoms): 2,484 to 6,398 s each on 32 vCPUs (AMD EPYC, Intel Xeon)."]}